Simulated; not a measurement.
{"formula": "Bi3GaTe6", "space_group": "Cmc2_1", "property": "refractive index and optical absorption", "method": {"name": "r²SCAN+rVV10 by independent particles, moved to HSE06's gap, without excitons, local fields, phonons or spin–orbit coupling", "program": "dft", "known_error": "In our test on PbTe, whose gap spin–orbit coupling nearly closes, this method falsely made it a solar cell of 28% efficiency."}, "notes": ["If p, d or f levels of Bi and Te form a band edge, spin–orbit coupling mixes them, which can shrink the spread between polarisations.", "The onsets share the error of HSE06's gap. In our tests on 56 compounds of Tl, Pb or Bi, HSE06 without spin–orbit coupling missed the measured gap by 0.5 eV on average, and was usually too wide.", "Coordinates of k are in the reciprocal axes of the conventional cell.", "The remaining notes are on the crystal's structure and ground state.", "The ground state's band edges weren't searched for again with spin–orbit coupling, so its gap with that may be too wide. The ground state's two gaps alone don't show whether spin–orbit coupling has inverted the bands.", "Without spin–orbit coupling, the gap in r²SCAN+rVV10 of a compound of Pb, Bi or Po can be far wider than the real one, as it is in PbTe and Bi₂Te₃.", "With spin–orbit coupling a gap in r²SCAN+rVV10 is usually too narrow, unless the bands are inverted, so it needn't be nearer the real one than the gap without."], "caution": "Some of these results are doubtful; see the notes after them.", "structure": {"cell": {"a": 12.314, "b": 15.236, "c": 7.264}, "sites": [["Bi", "4a", 0, 0.0866, 0], ["Bi", "8b", 0.1815, 0.3962, 0.1365], ["Ga", "4a", 0, 0.3033, 0.6771], ["Te", "4a", 0, 0.2762, 0.3264], ["Te", "4a", 0, 0.4586, 0.8352], ["Te", "8b", 0.1675, 0.0411, 0.3157], ["Te", "8b", 0.1652, 0.2297, 0.8521]], "relaxed_in": "r²SCAN+rVV10", "starting_structure": "a guess, made by putting other elements into a known structure and scaling its cell"}, "values": {"refractive_index_at_long_wavelengths": 4.63, "electronic_permittivity": 21.4, "refractive_index_at_589_nm": 5.15, "refractive_index_at_589_nm_by_polarisation": {"along a": 5.01, "along b": 5.28, "along c": 5.21}, "birefringence_at_long_wavelengths": 0.628, "birefringence_at_589_nm": 0.269, "abbe_number": null, "onset_of_direct_absorption_at_1_per_μm_eV": 0.97, "onset_above_band_gap_eV": 0.29, "onset_of_direct_absorption_at_10_per_μm_eV": 1.28, "direct_absorption_at_589_nm_per_μm": 72, "efficiency_of_an_ideal_solar_cell_0.5_μm_thick_by_direct_absorption_percent": 18.3}, "ground_state": {"method": "r²SCAN+rVV10", "program": "dft", "energy_above_hull_meV_per_atom": 108, "magnetic_order": "none"}, "notes_on_the_results": {"notes": ["Spin–orbit coupling takes much of HSE06's least direct gap, so this spectrum, which lacks it, may be far from the real one.", "Every transition is moved up by 0.19 eV, which makes the least direct gap 0.95 eV, as in HSE06. The band gap in HSE06 is 0.67 eV, and without phonons nothing is absorbed between the two.", "The transition across r²SCAN+rVV10's least direct gap, at the zone-boundary point k = (0, 1, 0), is allowed: its Kane energy 2|p|²/m is 1.52 eV, as a mean over polarisations (4.6 along a, 0.00 along b and 0.00 along c).", "Some polarisation reaches 1 per μm at 0.95 eV, and at 1.22 eV all of them do, a spread of 0.27 eV. By axis, it is first reached at 0.95 eV along a, 1.18 eV along b and 1.22 eV along c.", "Up to 8 eV, the mean ε₂, smoothed by 0.1 eV, has a peak of 32 at 2.1 eV.", "Light of 589 nm lies above the direct gap, so the index there is the real part of a complex one, which we haven't tested and which can change fast with the wavelength. The mean index doesn't rise from 656 nm to 486, where it is 5.50 and 3.77, so it has no Abbe number.", "Sunlight (AM1.5G) offers 61.1 mA/cm² above the band gap of 0.67 eV, of which a film 500 nm thick on a mirror, with no reflection at its front, absorbs 50.1 by direct transitions. With only the radiative loss of a perfect absorber with that gap, a film's efficiency would be 18.3%.", "Spin–orbit coupling, which is left out, narrows the least direct gap by 0.43 eV, and may move the onsets by as much. A solar cell's efficiency could be far from this one.", "Spin–orbit coupling may invert these bands, which would make this spectrum's edge false.", "The remaining notes are on the crystal's structure and ground state.", "The crystal's relaxation moved far from the starting structure."]}, "run_times": {"this_property": ["HSE06 single point with band energies (20 atoms, 16 k-points, bands at 6 k-points): 55 s on 32 vCPUs (AMD EPYC).", "r²SCAN+rVV10 single point with independent-particle optics (20 atoms, 54 k-points, 271 bands, k·p interpolation between the k-points): 90 s on 16 vCPUs (AMD EPYC).", "r²SCAN+rVV10 single point with independent-particle optics (20 atoms, 54 k-points, 1 k-point for the optics, 33 empty bands): 47 s on 16 vCPUs (AMD EPYC).", "Together these used 66 vCPU-minutes."]}}